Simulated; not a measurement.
{"formula": "Pt3AuBe2", "space_group": "P4/mmm", "property": "optical response and colour of a metal", "method": {"name": "r²SCAN", "program": "dft", "known_error": "In our tests on 21 metals, its reflectance near 633 nm missed the measured one by 4 percentage points in the median, but by 19 to 28 in copper, TiN and AuAl₂, and in an earlier test by 38 in VN."}, "notes": ["The spectrum is that of independent particles, without local fields or spin–orbit coupling. The free electrons' damping isn't calculated, but taken as 0.1 eV. The transitions between bands are smeared by 0.1 eV, and their lifetimes, which would smooth peaks and dips, are left out.", "A reflectance is a flat surface's at normal incidence, and the colour is that of its mirror reflection in daylight. They and ε are means over polarisations. The film is free-standing and has that mean ε, and the sunlight is AM1.5G. The sphere is far smaller than the wavelength, and a value for a range is a mean over photon energy.", "The lowest plasmon is taken as the first energy at which ε₁ rises through zero with an ε₂ under 2, or under 5 if that zero is sharp. The strongest peak of energy loss can lie far higher. Over 8 eV ε₁ often grazes zero, so the plasmon can be many eV wide, and another zero could have counted. Its energy hasn't been tested against measurement."], "values": {"unscreened_plasma_energy_of_free_electrons_eV": 6.47, "least_unscreened_plasma_energy_over_polarisations_eV": 5.52, "polarisation_of_plasmon_and_onset": "across c", "lowest_plasmon_eV": 23.31, "interband_onset_eV": null, "reflectance_percent": {"450 nm": 52, "550 nm": 60, "633 nm": 64, "650 nm": 65}, "permittivity_at_633_nm": {"ε1": -9.7, "ε2": 20}, "interband_ε2": {"0.5 eV": 28, "0.75 eV": 32, "1 eV": 30, "1.25 eV": 27, "1.5 eV": 25, "2 eV": 19, "3 eV": 11, "5 eV": 5.8}, "plasmonic_quality_−ε1/ε2_at_633_nm": 0.48, "colour_CIELAB": {"L*": 82, "a*": 1, "b*": 7, "C*": 7}, "sunlight_absorbed_by_an_opaque_piece_percent": 35, "daylight_through_a_10_nm_film_percent": 25, "width_of_hyperbolic_range_eV": 0.0, "absorption_of_a_small_sphere_in_water_um2_per_um3": {"400 to 700 nm": 18, "700 to 1350 nm": 4.6}, "mean_interband_ε2_from_800_to_2500_nm": 29}, "structure": {"cell": {"a": 2.809, "c": 9.9}, "sites": [["Pt", "1a", 0, 0, 0], ["Pt", "2g", 0, 0, 0.2825], ["Au", "1d", 0.5, 0.5, 0.5], ["Be", "2h", 0.5, 0.5, 0.15]], "relaxed_in": "r²SCAN", "starting_structure": "a calculated one from the Alexandria database"}, "ground_state": {"method": "r²SCAN", "program": "dft", "energy_above_hull_meV_per_atom": 12, "magnetic_order": "none"}, "notes_on_the_results": {"notes": ["The free electrons' plasma energy is 6.47 eV (6.9 across c and 5.5 along c). The plasmon is given for light polarised across c, where the crystal conducts best. That polarisation's ε₁ first rises through zero at 4.90 eV, but with an ε₂ of 5.6 that is too damped to count as a plasmon. The lowest zero that is sharp, or has little loss, is the plasmon at 23.31 eV.", "For light polarised across c, the ε₂ of the transitions between bands is already over 1 at 0.3 eV, the lowest energy that is looked at, so no onset is given. A clear window, in which it stays under 1 just above the plasmon, is looked for only where the plasmon lies under 5 eV.", "At 633 nm, depending on the polarisation, it reflects 67% across c and 58% along c, a contrast of 9 points.", "The absorption of a small sphere of it in water has no strong, clear peak between 0.5 and 5 eV, but rises to 63 μm² per μm³ by 5 eV. The sphere's plasmon needs ε₁ near −3.5 and a small ε₂.", "From 2.80 eV to 3.46 eV, ε₁ is negative for one polarisation and positive for another. But to count as hyperbolic it has to be larger in size than ε₂ in both, and no such range is 0.05 eV wide. Within that stretch it comes nearest at 3.24 eV, where ε is −3.7 + 10i across c and 0.42 + 11i along c."]}, "run_times": {"this_property": ["r²SCAN single point with independent-particle optics (6 atoms, 726 k-points, 363-point k-mesh for the optics, 81 bands, k·p interpolation between the k-points): 61 s on 4 vCPUs (Intel Xeon)."]}}